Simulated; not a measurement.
{"formula": "CuCl", "space_group": "F-43m", "property": "infrared spectrum", "method": {"name": "r²SCAN, from the harmonic vibrations at Γ and the Born charges", "program": "dft", "known_error": "In our tests of r²SCAN on 200 measured infrared and Raman lines of 41 crystals, half of the frequencies were within 1.6% and nine in ten within 7%, soft ones worst, but no intensity was compared with a measurement."}, "notes": ["By symmetry, the optical modes are T2, seen in both Raman and infrared spectra.", "The lines are at their harmonic, transverse frequencies. Stability away from Γ wasn't calculated. Intensities are areas, averaged over directions and for a mole of the formula as it's written. A relative one has the largest as 100. Only the main shares of the kinetic energy are given.", "The remaining notes are on the crystal's structure and ground state.", "Another structure of this formula, one from Alexandria in space group I4/m, lies 24 meV per atom below the crystal.", "A real form can lie above another if it is made at high pressure or temperature. DFT can also misrank two forms, as r²SCAN puts rutile above anatase, and hcp Co above bcc.", "r²SCAN binds monovalent Cu in halides too weakly against divalent Cu and the metal, by 0.3 to 0.5 eV for each Cu atom in our tests against measurement. So it makes the real CuCl, CuBr and CuI unstable, and halides with less Cu too stable.", "r²SCAN puts Cu's and Ag's filled d levels too high, so such a compound's gap is typically 1 to 2 eV too narrow, and can close."], "structure": {"cell": {"a": 5.357}, "sites": [["Cu", "4a", 0, 0, 0], ["Cl", "4c", 0.25, 0.25, 0.25]], "relaxed_in": "r²SCAN", "starting_structure": "a measured one from the Crystallography Open Database"}, "values": {"infrared_active_lines": 1, "strongest_line_cm-1": 156, "its_intensity_km_per_mol": 136, "total_intensity_km_per_mol": 136, "highest_polar_longitudinal_frequency_cm-1": 194, "lines": [{"frequency_cm-1": 156, "symmetry": "T2", "relative_intensity": 100, "raman_active": true, "kinetic_energy": "Cl 64%, Cu 36%"}]}, "measured": ["The measured highest zone-centre phonon that isn't an LO mode is 166 cm⁻¹, a mode with strong anharmonic coupling to pairs of phonons, at 4.2 K, by inelastic neutron scattering (quoted by Serrano et al., Physical Review B, 2002).", "A measured frequency includes anharmonicity, which a harmonic one leaves out, and a mode that the measurement doesn't see can lie higher.", "Measured: zone-centre LO phonon 207 cm⁻¹ (zincblende).", "Measured: zone-centre LO phonon 212 cm⁻¹ (zinc blende, 190 K, Raman).", "Measured: zone-centre LO phonon 210 cm⁻¹ (from spacing of broad-band emission structure, low temperature, luminescence phonon structure)."], "ground_state": {"method": "r²SCAN", "program": "dft", "energy_above_hull_meV_per_atom": 53, "magnetic_order": "none"}, "notes_on_the_results": {"notes": ["The Born charges, as means over directions and each element's atoms, are 1.03 for Cu and −1.03 for Cl. A flat surface's strongest phonon polariton, at which the permittivity is −1, lies at 187 cm⁻¹."]}, "run_times": {"this_property": ["r²SCAN DFPT Γ-point phonons, permittivity and Born charges with their ground state (2 atoms, 8×8×8 k-mesh, further k-points of its own for the field's response): 7 s on 4 vCPUs (Intel Xeon)."]}}